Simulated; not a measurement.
{"formula": "CrFeCoGa", "space_group": "F-43m", "property": "surface energy and work function", "of": {"face": "(1 1 1)", "terminations": ["Fe, with Cr at 0.83 Å beneath it as cut", "Ga, with Co at 0.83 Å beneath it as cut"]}, "method": {"name": "r²SCAN on a slab", "program": "dft", "known_error": "In our r²SCAN tests on four faces of Fe and Ni, work functions were 0.25 to 1.0 eV too low, and Fe's mean surface energy matched measurement; other magnets' are untested."}, "notes": ["The surface stress is rough: in our test on one face of a metal, it went from 0.8 to 1.9 N/m with the mesh and the thickness.", "The moments are sizes, for each element's outermost atoms, however deep those lie. Each is within a sphere whose radius is about 0.4 of its atom's shortest bond, so a change in that bond at the face changes the value by that alone.", "The cut breaks 20.8 Cr–Ga (2.89 Å), 20.8 Fe–Co (2.89 Å), 20.8 Fe–Ga (2.50 Å), 6.9 Co–Ga (2.50 Å), 6.9 Cr–Co (2.50 Å) and 6.9 Cr–Fe (2.50 Å) bonds per nm², for the two new faces together.", "The slab's two sides differ, so its energy and stress are their means, and any pair of numbers is in the order of the terminations.", "The slab is bare and stoichiometric. A learned potential (PET-OMat) chose its cut and starting positions, from which r²SCAN relaxed it, with its middle held. A reconstruction may have been missed, and no other thickness was tried.", "The remaining notes are on the crystal's structure and ground state.", "r²SCAN puts the magnetic metals Cr, Fe and Co too low in energy beside many of their compounds, so one that has been made can seem unstable, most of all where that element is among its competing phases.", "r²SCAN can give a metal moments that are too large, or that the real one lacks, and can choose the wrong order."], "caution": "Some of these results are doubtful; see the notes after them.", "values": {"mean_surface_energy_J_per_m2": 2.64, "work_function_eV": [4.23, 4.45], "mean_tensile_surface_stress_averaged_over_directions_N_per_m": 1.1, "outer_atoms_move_out_from_slab_middle_A": [{"Fe": -0.12}, {"Ga": -0.15}], "moment_within_spheres_of_topmost_atoms_μB": [{"Fe": 2.82, "Cr": 3.1, "Co": 1.19}, {"Fe": 1.98, "Cr": 2.24, "Co": 0.38}], "their_moment_within_spheres_in_the_crystal_μB": [{"Fe": 1.97, "Cr": 2.43, "Co": 1.45}, {"Fe": 1.97, "Cr": 2.43, "Co": 1.45}]}, "structure": {"cell": {"a": 5.773}, "sites": [["Cr", "4a", 0, 0, 0], ["Fe", "4c", 0.25, 0.25, 0.25], ["Co", "4d", 0.75, 0.75, 0.75], ["Ga", "4b", 0.5, 0.5, 0.5]], "relaxed_in": "r²SCAN", "starting_structure": "a calculated one from the Materials Cloud three-dimensional crystals database, as copied in the data set Massive Atomic Diversity", "slab": {"atoms": 16, "thickness_A": 13.3, "surface_cell": {"a": 4.08, "b": 4.08, "gamma": 120.0}}}, "ground_state": {"method": "r²SCAN", "program": "dft", "energy_above_hull_meV_per_atom": 184, "magnetic_order": "ferrimagnetic"}, "notes_on_the_results": {"notes": ["The slab was started in the crystal's magnetic order, and no other was tried, but the spins of some Co atoms near a face turned over.", "Another cut of this face gives 2.48 J/m², as the mean of its two sides."]}, "run_times": {"this_property": ["The learned potential PET-OMat, first guess at the structure, which DFT may not use (4 atoms): 7 s on 4 vCPUs (AMD EPYC).", "The learned potential PET-OMat, screening and relaxations of candidate slabs, 3 runs (at most 96 atoms): from 24 s (1 face) to 86 s (7 faces) on 16 vCPUs, summing to 2.3 min.", "r²SCAN relaxation in a fixed cell, 5 runs (spin-polarised, cell with vacuum): from 38 s (16 atoms, 81 k-points, 5 steps) to 3.7 min (32 atoms, 54 k-points, 7 steps) on 16 vCPUs (AMD EPYC), summing to 10 min.", "r²SCAN single point, 7 runs (spin-polarised): from 29 s (16 atoms, 196 k-points, cell with vacuum) to 3.9 min (32 atoms, 112 k-points, cell with vacuum) on 16 vCPUs (AMD EPYC), summing to 14 min.", "r²SCAN single point, 3 runs (4 atoms, spin-polarised): from 1.7 min (3,920 k-points) to 3.4 min (4,480 k-points) on 4 vCPUs (AMD EPYC), summing to 7.0 min.", "Together these used 7.7 vCPU-hours.", "These runs were for 5 cuts of its faces together."]}}